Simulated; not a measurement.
{"formula": "ScCoSi2", "space_group": "Pnma", "property": "Bader charges", "method": {"name": "r²SCAN, with Bader's analysis of the density", "program": "our DFT code", "known_error": "In our tests on over 100 crystals, our DFT code's and VASP's mean charges of an element differed by 0.01 e in the median, and by about 0.3 e at most, in perchlorates, where our DFT code's match a calculation with all the electrons."}, "notes": ["Sites are numbered by element in the order of the structure's list, and are given only where an element's atoms differ by 0.05 e or more.", "A Bader charge is not an oxidation state: in a salt it's usually smaller, and in an alloy it also counts how the atoms share the space.", "Our own script averages the atoms' charges, and gives any maximum of the density on a bond between two like atoms of a non-metal or metalloid to those atoms.", "Electrons between the atoms, as in an electride, count as an atom's unless the density has a maximum there.", "The remaining notes are on the crystal's structure and ground state.", "r²SCAN puts the magnetic metals Cr, Fe and Co too low in energy beside many of their compounds, so one that has been made can seem unstable, most of all where that element is among its competing phases."], "structure": {"cell": {"a": 6.071, "b": 3.928, "c": 9.276}, "sites": [["Sc", "4c", 0.235, 0.25, 0.1747], ["Co", "4c", 0.0794, 0.25, 0.9017], ["Si", "4c", 0.2497, 0.25, 0.4663], ["Si", "4c", 0.4479, 0.25, 0.8408]], "relaxed_in": "r²SCAN", "starting_structure": "a calculated one from the Alexandria database"}, "values": {"mean_charges_e": {"Sc": 1.52, "Co": -0.76, "Si": -0.38}, "charges_of_unlike_sites_e": {"Si1": -0.24, "Si2": -0.52}, "mean_basin_volumes_Å3": {"Sc": 10.1, "Co": 13.7, "Si": 15.8}}, "ground_state": {"method": "r²SCAN", "program": "our DFT code", "energy_above_hull_meV_per_atom": 49, "magnetic_order": "none"}, "notes_on_the_results": {"notes": ["The remaining notes are on the crystal's structure and ground state.", "The crystal lies 49 meV per atom above another structure of this formula, one from our own calculations in space group P6_3/mmc."]}, "run_times": {"this_property": ["Our DFT code, r²SCAN single point with Bader charges (16 atoms, 384 k-points): 26 s on 16 vCPUs (Intel Xeon)."]}}